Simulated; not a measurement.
{"formula": "Ti6Fe7Al16", "space_group": "Fm-3m", "property": "magnetic moments under pressure", "method": {"name": "r²SCAN, from cells of slightly less and more volume with the shape and atoms relaxed, at 0 K", "program": "dft", "known_error": "In our tests of r²SCAN on three strongly magnetic metals, the net moment's fall with pressure was within 12% of the measured one in two of them, but three times too small in YFe₂, and in 29 crystals whose d ln m/d ln V was 1 or more, another meta-GGA found no magnetic order in half, and typically differed by a factor of two in the rest."}, "notes": ["The remaining notes are on the crystal's structure and ground state.", "r²SCAN puts the magnetic metals Cr, Fe and Co too low in energy beside many of their compounds, so one that has been made can seem unstable, most of all where that element is among its competing phases.", "r²SCAN can give a metal moments that are too large, or that the real one lacks, and can choose the wrong order."], "caution": "The crystal's structure or ground state is in some doubt; see the notes after the results.", "structure": {"cell": {"a": 11.856}, "sites": [["Ti", "24e", 0.2953, 0, 0], ["Fe", "4a", 0, 0, 0], ["Fe", "24d", 0, 0.25, 0.25], ["Al", "32f", 0.1188, 0.1188, 0.1188], ["Al", "32f", 0.3408, 0.3408, 0.3408]], "relaxed_in": "r²SCAN", "starting_structure": "a calculated one from the Materials Project"}, "values": {"log_moment_slope_with_log_volume": 1.87, "hydrostatic_bulk_modulus_GPa": 121}, "ground_state": {"method": "r²SCAN", "program": "dft", "energy_above_hull_meV_per_atom": 51, "magnetic_order": "ferrimagnetic"}, "notes_on_the_results": {"notes": ["With 2% less and more volume (steps of 0.02 in ln V), and the shape and atoms relaxed, in the same magnetic order, the pressure changes by +2.53 and −2.32 GPa, which is a bulk modulus of 121 GPa.", "The integral of the spin density's size, which is 0.62 μB per atom, changes by −3.78% when squeezed and by +3.69% when stretched, so d ln m/d ln V is 1.87. The net moment changes by −0.030 and +0.027 μB per formula unit.", "The remaining notes are on the crystal's structure and ground state.", "A non-collinear magnetic order, of which none was calculated, is likely to be lower.", "In its magnetic order, a distortion strains the crystal by up to 0.8% and shifts atoms by up to 0.05 Å, which is averaged out in the structure that is given."]}, "run_times": {"this_property": ["r²SCAN relaxation in a fixed cell, 5 runs (29 atoms, 6×6×6 k-mesh, spin-polarised): from 49 s (3 steps) to 2.9 min (5 steps) on 16 vCPUs (Intel Xeon), summing to 8.6 min."]}}